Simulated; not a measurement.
{"material": "amorphous Hf₇₈Zr₂₂ oxide", "nominal_atomic_percent": {"Hf": 26.0, "O": 66.67, "Zr": 7.33}, "how_its_cells_were_made": "The learned potential PET-MAD-S 1.6 cooled 6 melts of about 100 atoms (starting temperature 4100 to 4400 K) at 91 to 290 K/ps, with its pressure corrected to DFT's, to 45% of their starting temperature, and then to 300 K in a few ps. VASP, in r²SCAN+rVV10 without spin, then relaxed each glass's atoms and volume at 0 K. Springs kept the hot anions from pairing. So fast a quench leaves more disorder than a real glass has, and the composition may really crystallise or unmix.", "cells": 6, "density": {"method": "The volume that VASP's r²SCAN+rVV10 gave after the learned potential's quench.", "known_error": "It was 4% from the measured density (root mean square) in 45 oxide glasses and dense films.", "g_per_cm3": 8.62}, "thermal_conductivity": {"method": "Calculated by the harmonic theory of Allen and Feldman, in r²SCAN+rVV10 without spin, by our plane-wave PAW DFT code. That relaxed each cell's atoms again at its volume, to 0.003 eV/Å, and found its force constants by perturbation theory, at 500 eV and Γ. They were interpolated to 4×4×4 wavevectors, with the long-ranged forces of the Born charges. A mode's diffusivity sums its couplings to the others by the heat flux, and we gave that sum's delta function a Gaussian's standard deviation of 1.1 to 1.2 meV, which is four spacings of the lower half of the modes. The modes have Bose–Einstein statistics, and the structure is frozen at every temperature. Anharmonicity, the long free paths of sound waves, any electrons' heat and a film's interfaces are left out.", "known_error": "It usually reads low, and it failed its check on films. For about 55 bulk oxide glasses at room temperature, it gave a median 0.8 of the measured value, and 0.65 to 1.1 for eight in ten. About a quarter of those were measured as diffusivities, which we multiplied by our own heat capacities. For 19 oxide and nitride films the median was 0.8 too, but that range was 0.5 to 1.6, and it predicted the changes between one laboratory's films no better than assuming none. In–Zn and In–Ga–Zn oxides read 0.45 to 0.75, and no oxide of Hf or Zr could be checked. Other temperatures are nearly unchecked, and the cold values can be much lower still, as Si₃N₄'s was at 100 K.", "numerical_tests": "In tests on three to fourteen oxide cells each, other k-points, a higher cutoff or HSE06 moved the value at 300 K by under 2%. Twice the atoms moved Al₂O₃'s by 2%, and SiO₂'s by −1 ± 8%. VASP's force constants, with our own sum, agreed within 3% in two cells.", "at_300_k_w_per_m_k": 0.876, "its_standard_error_over_the_cells": 0.01, "by_cell_at_300_k_w_per_m_k": {"1": 0.867, "2": 0.895, "3": 0.853, "4": 0.911, "5": 0.901, "6": 0.832}, "thermal_diffusivity_at_300_k_mm2_per_s": 0.343, "by_temperature_w_per_m_k": {"100 K": 0.415, "150 K": 0.585, "200 K": 0.714, "250 K": 0.809, "300 K": 0.876, "400 K": 0.961, "500 K": 1.01, "600 K": 1.04}}, "minimum_thermal_conductivity": {"method": "Cahill and Pohl's formula, for comparison, with the speeds of sound from Voigt's averages of VASP's r²SCAN+rVV10 elastic constants. For those a learned potential proposed how the ions follow a strain.", "known_error": "For about 75 oxides and nitrides, the value at 300 K was a median 1.0 times the measured one, and 0.7 to 1.6 for eight in ten. Such cells' Young's moduli average about a fifth under the measured ones, so the speeds are probably a tenth low.", "longitudinal_and_transverse_speeds_km_per_s": [5.03, 2.61], "at_300_k_w_per_m_k": 0.95, "at_high_temperature_w_per_m_k": 1.1}, "thermodynamics": {"method": "Our harmonic sums over the same r²SCAN+rVV10 modes of our DFT code, at constant volume.", "known_error": "They weren't checked against measurements. They leave out anharmonicity, expansion, the glass transition and the configurational entropy.", "heat_capacity_j_per_g_k": {"100 K": 0.122, "150 K": 0.184, "200 K": 0.233, "250 K": 0.27, "300 K": 0.296, "400 K": 0.33, "500 K": 0.349, "600 K": 0.361}, "vibrational_entropy_at_300_k_j_per_k_and_mole_of_atoms": 19.9, "zero_point_energy_mev_per_atom": 67.8}, "vibrations": {"method": "Our sums over the same harmonic r²SCAN+rVV10 modes and Allen–Feldman diffusivities of our DFT code, with the cells pooled. A participation ratio is 1 where all atoms share a mode's energy equally.", "known_error": "They weren't checked against measurements. In four cells of various glasses, VASP's wavenumbers agreed within about 5 cm⁻¹ (root mean square). So small a cell describes the lowest band poorly, and overstates a localised mode's participation ratio.", "columns": ["per cent of the modes", "their mean diffusivity in mm²/s", "per cent of the conductivity at 300 K", "their mean participation ratio at Γ", "per cent of the infrared intensity at Γ, by the Born charges of every cell"], "by_wavenumber_per_cm": {"0 to 50": [1.6, 0.874, 5.3, 0.2, 0.1], "50 to 100": [7.7, 0.462, 13.6, 0.23, 0.7], "100 to 150": [9.9, 0.386, 14.3, 0.26, 1.2], "150 to 200": [8.7, 0.355, 11.2, 0.32, 3.2], "200 to 250": [8.5, 0.283, 8.4, 0.35, 6.6], "250 to 300": [7.5, 0.277, 6.9, 0.36, 12.1], "300 to 350": [6.9, 0.312, 6.8, 0.36, 15.4], "350 to 400": [6.8, 0.328, 6.6, 0.35, 15.1], "400 to 450": [7.2, 0.338, 6.7, 0.35, 13.8], "450 to 500": [7.2, 0.317, 5.8, 0.35, 9.8], "500 to 550": [6.9, 0.295, 4.7, 0.32, 7.7], "550 to 600": [5.9, 0.29, 3.6, 0.31, 5.4], "600 to 650": [3.9, 0.273, 2.0, 0.28, 3.0], "650 to 700": [3.5, 0.311, 1.8, 0.29, 1.5], "700 to 750": [3.7, 0.275, 1.6, 0.25, 1.7], "750 to 800": [2.8, 0.151, 0.6, 0.14, 1.3], "800 to 850": [1.0, 0.081, 0.1, 0.06, 0.6], "850 to 900": [0.4, 0.047, 0.0, 0.03, 0.4], "900 to 950": [0.1, 0.026, 0.0, 0.02, 0.1], "950 to 1000": [0.1, 0.033, 0.0, 0.01, 0.2]}}, "dielectric_response": {"method": "Perturbation theory in r²SCAN+rVV10 by our DFT code, on a shifted 2×2×2 mesh, with the ions' part from the harmonic modes at Γ. One soft mode can dominate that part in a cell, so these are medians over every cell.", "known_error": "These weren't themselves checked against measurements. In 356 oxide cells both constants were a median 2% above those of a method in VASP, whose static constant erred by about 25% against measured oxides. That one was 1.6 to 1.8 times too high for five of nine films with much La or Zr, and only 0.4 to 0.6 of the four highest measured constants, those of Nb₂O₅, SrTa₂O₆, LaLuO₃ and a bismuth borate.", "electronic_dielectric_constant": 4.48, "static_dielectric_constant": 20.6, "mean_born_charges_e": {"Hf": 5.03, "O": -2.52, "Zr": 5.1}}, "notes_on_the_results": {"remarks": ["1 of the 6 melts showed Bragg peaks at first, and ended amorphous only when cooled again, faster."]}, "run_times": ["r²SCAN+rVV10 relaxation, perturbation theory with a field and Allen–Feldman sums in our DFT code, 6 runs (99 to 102 atoms): 748 to 787 s each on 16 vCPUs (AMD EPYC)."]}